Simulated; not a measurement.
{"formula": "Tl2CN2", "space_group": "P-1", "property": "band gap under pressure", "method": {"name": "r²SCAN+rVV10, from cells of slightly less and more volume with the shape and atoms relaxed, at 0 K", "program": "dft", "known_error": "In our tests of r²SCAN on nine mostly stiff crystals without moments, the gap's dE/d ln V was on average 1.0 eV from the measured one and its dE/dP 7 meV per GPa, though a soft crystal's error per GPa can be many times that."}, "notes": ["Its molecules, chains or layers are only weakly bound to one another, so the modulus, and any slope per GPa, is rough.", "The slopes leave out spin–orbit coupling, which can change them.", "The remaining notes are on the crystal's structure and ground state.", "The gap in r²SCAN+rVV10 is typically 20 to 30% too narrow, by our tests."], "caution": "Some of these results are doubtful; see the notes after them.", "structure": {"cell": {"a": 5.347, "b": 6.521, "c": 9.578, "alpha": 98.48, "beta": 98.69, "gamma": 113.68}, "sites": [["Tl", "2i", 0.0819, 0.9394, 0.3201], ["Tl", "2i", 0.3179, 0.6794, 0.9528], ["Tl", "2i", 0.3837, 0.5676, 0.3148], ["C", "1a", 0, 0, 0], ["C", "2i", 0.2683, 0.7361, 0.6399], ["N", "2i", 0.0992, 0.761, 0.7062], ["N", "2i", 0.2156, 0.0085, 0.0734], ["N", "2i", 0.448, 0.7116, 0.5815]], "relaxed_in": "r²SCAN+rVV10", "starting_structure": "a calculated one from the Materials Project"}, "values": {"gap_slope_with_pressure_meV_per_GPa": -116, "gap_slope_with_log_volume_eV": 2.03, "least_direct_gap_slope_with_log_volume_eV": null, "hydrostatic_bulk_modulus_GPa": 17.4}, "ground_state": {"method": "r²SCAN+rVV10", "program": "dft", "energy_above_hull_meV_per_atom": 83, "band_gap_eV": 1.76, "band_gap_with_spin_orbit_eV": 1.68, "magnetic_order": "none"}, "notes_on_the_results": {"notes": ["With 2% less and more volume (steps of 0.02 in ln V), and the shape and atoms relaxed, the pressure changes by +0.38 and −0.32 GPa, which is a bulk modulus of 17.4 GPa. Each 1% of volume changes a by −0.04%, b by 0.60% and c by 0.33%, and the angles too.", "The r²SCAN+rVV10 gap changes by −44 meV when squeezed and by +37 meV when stretched, so dE/d ln V is 2.03 eV and dE/dP is −116.1 meV per GPa.", "The least direct gap changes by −85 meV when squeezed and by +2 meV when stretched. Those make no single slope. The squeezed side alone gives a dE/d ln V of 4.24 eV and the stretched side 0.11, and neither counts as a result."]}, "run_times": {"this_property": ["r²SCAN+rVV10 relaxation in a fixed cell, 11 runs (15 atoms, 160 k-points): from 17 s (3 steps) to 35 s (6 steps) on 16 vCPUs (AMD EPYC), summing to 4.4 min.", "r²SCAN+rVV10 single point with band energies, 3 runs (15 atoms, 40 k-points): from 8 s to 9 s (both of those: bands at 69 k-points) on 16 vCPUs (AMD EPYC), summing to 25 s.", "Together these used 77 vCPU-minutes."]}}